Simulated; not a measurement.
{"title": "The binding of W–C pairs in Ru", "host": {"structure": "hexagonal close-packed", "space_group": "P6_3/mmc (194)", "sites_in_the_supercell": 96, "its_shortest_side_Å": 10.8}, "method": "Plane-wave PAW DFT in VASP 6.6.1, at 0 K and with no zero-point energy, in one periodic supercell of the ideal crystal. The learned potential PET-MAD proposed starts, and r²SCAN relaxed them. PBEsol and RPBE are single points on those structures, scaled to each one's own volume, and might themselves prefer others. All three share r²SCAN's corrections for a denser k-mesh and for elastic images. Relaxations were at a fixed lattice, at 420 eV on a 3×3×2 shifted mesh. The pairs' began shaken, and any symmetry that they nearly ended with was then made exact. The guests' values are from final single points at 500 eV, on a 4×4×4 shifted mesh, with Gaussian smearing of 0.2 eV extrapolated to none. The denser mesh is 6×6×6 shifted, with r²SCAN's density held, so VASP warns of its stress and forces, which aren't used. The ratios of the host's axes are r²SCAN's in our DFT code, another code. The potential relaxed 35 placings of the pair, and r²SCAN 4 of those: the nearest few, and the potential's lowest. So a lower form, or a bound one further apart, can have been missed. Of the forms that the potential's lowest led to, 1 lay over 0.12 eV above r²SCAN's lowest at the relaxations' settings, and went no further. Sites are compared without the correction for images, with a replaced atom going to the bulk. Alone, W was first relaxed without spin, and then given a starting moment in the final point. No lone moment over 0.15 μB lasted, and the pairs ran without spin. A run with spin began with a few cycles of PBEsol+U, which aren't meant to converge, so that its moments started full. No value has a U.", "definitions": "A binding energy is the total energy of the two lone guests' cells, less that of the pair's cell and the perfect one, so it's positive where they attract. It's corrected for each cell's elastic energy with its periodic images, by point dipoles in an anisotropic continuum, from r²SCAN's stresses and stiffness in all three methods. Each guest is on the site that r²SCAN found lowest for it alone, of those listed as tried, and may shift in a pair. Only the lowest place of each sort is given, and another, such as a second kind of void, can lie within 0.03 eV. The host lacks only the atoms that the guests replace. No further vacancy, antisite or third guest takes part, and nothing precipitates, though any of those may lie far lower. Spins are collinear, with no spin–orbit coupling. A relaxation volume is that by which the free crystal would swell, and a moment is that in the atom's own sphere. A guest's neighbours are the host's atoms up to 0.35 Å beyond its nearest. A lone guest's offset of under 0.1 Å from its site may only be left from a shaken start.", "lab_check": "Pairs of a substitutional and an interstitial guest missed our mark against measurements. For O with Ti, V and Ta in Nb, r²SCAN binds too weakly by 0.19, 0.14 and 0.24 eV (27, 25 and 80%), so its mean error is 37% of their mean binding, where the mark was 30%. The signs and the order are right. Those measurements (Lauf and Altstetter, Acta Metall. 27, 1979) rest on a model of trapping in alloys of a few per cent. No other host, and no interstitial but O, was checked.", "known_errors": "The cell's size is probably the largest error. Going from 108 to 256 atoms moved r²SCAN's binding energy of the closest pair by 0.004 eV (2%) for Al–Al in Cu and 0.005 (10%) for Cu–Cu in Al, but by 0.08 (48%) for Ti–O in Al, whose greatest fell by 0.06 (60%). So one of under about 0.1 eV may be the cell's, even where the methods agree. Relaxing at the coarser settings can leave 0.02 eV, which is 20% of a weak binding of 0.1 eV. In five cases, denser meshes moved r²SCAN's by up to 0.024 eV (at most 14% of a case's largest), and the other two methods', with the shared correction, by up to 0.04 (at most 42%). In two, a higher cutoff with harder datasets moved them by up to 0.008 eV (5%). Those tests moved a lone guest's relaxation volume by up to 1.3 Å³ (20%). A harder search with the same potential, from another seed, found no lower pair in 6 of 6 cases. All these tests were in Al or Cu, but for one of the self-consistent mesh in Mo. Halving the smearing moves a binding energy by 0.005 eV on average (5% of a weak one), and by up to 0.025. No second code has repeated these values.", "host's_volume_per_atom_Å³": {"r²SCAN": 13.56, "PBEsol": 13.33, "RPBE": 13.97}, "lone_guests_in_r²SCAN": {"W": {"site": "in place of Ru", "neighbours_Å": "6 Ru at 2.66, 6 Ru at 2.72", "off_its_site_Å": 0.0, "Bader_charge": 0.88, "moment_μB": 0.0, "relaxation_volume_Å³": 2.4, "principal_elastic_dipoles_eV": [4.7, 4.7, 6.0]}, "C": {"site": "between the sites", "other_sites_tried_eV_above_it": {"off-centre in a vacancy of Ru": 1.87}, "neighbours_Å": "6 Ru at 2.00", "Bader_charge": -0.84, "relaxation_volume_Å³": 8.0, "principal_elastic_dipoles_eV": [16.3, 16.3, 17.9]}}, "pairs": [{"distance_Å": 2.07, "binding_energy_eV": {"r²SCAN": 0.144, "PBEsol": 0.135, "RPBE": 0.129}, "of_which_the_corrections_eV": {"for_images": 0.017, "to_the_densest_mesh": -0.032}, "r²SCAN": {"shared_neighbours": 4, "change_in_relaxation_volume_Å³": -0.1, "host's_largest_move_Å": 0.12, "W": {"neighbours_Å": "1 Ru at 2.58, 2 Ru at 2.64, 2 Ru at 2.65, 1 Ru at 2.67, 2 Ru at 2.74, 2 Ru at 2.80, 2 Ru at 2.89", "off_its_site_Å": 0.12, "Bader_charge": 1.01}, "C": {"neighbours_Å": "1 Ru at 1.96, 2 Ru at 2.00, 2 Ru at 2.01", "Bader_charge": -0.97}}}, {"distance_Å": 3.6, "binding_energy_eV": {"r²SCAN": 0.042, "PBEsol": 0.04, "RPBE": 0.036}, "of_which_the_corrections_eV": {"for_images": 0.017, "to_the_densest_mesh": -0.019}, "r²SCAN": {"shared_neighbours": 2, "change_in_relaxation_volume_Å³": 0.0, "host's_largest_move_Å": 0.12, "W": {"neighbours_Å": "1 Ru at 2.63, 2 Ru at 2.65, 3 Ru at 2.67, 2 Ru at 2.71, 2 Ru at 2.73, 2 Ru at 2.74", "off_its_site_Å": 0.03, "Bader_charge": 0.88}, "C": {"neighbours_Å": "2 Ru at 1.99, 3 Ru at 2.00, 1 Ru at 2.01", "Bader_charge": -0.84}}}, {"distance_Å": 4.54, "binding_energy_eV": {"r²SCAN": 0.005, "PBEsol": 0.003, "RPBE": 0.003}, "of_which_the_corrections_eV": {"for_images": 0.017, "to_the_densest_mesh": -0.024}, "r²SCAN": {"shared_neighbours": 1, "change_in_relaxation_volume_Å³": 0.0, "host's_largest_move_Å": 0.12, "W": {"neighbours_Å": "1 Ru at 2.60, 2 Ru at 2.63, 1 Ru at 2.64, 2 Ru at 2.68, 2 Ru at 2.71, 2 Ru at 2.72, 2 Ru at 2.73", "off_its_site_Å": 0.04, "Bader_charge": 0.88}, "C": {"neighbours_Å": "3 Ru at 1.99, 3 Ru at 2.01", "Bader_charge": -0.84}}}], "greatest_binding_energy_of_these_eV": {"r²SCAN": 0.144, "PBEsol": 0.135, "RPBE": 0.129}, "the_methods'_agreement": {"the_closest_form": "attracts in r²SCAN, PBEsol and RPBE", "each_method's_lowest_form": "attracts in r²SCAN, PBEsol and RPBE", "methods_that_prefer_another_form_than_r²SCAN's_by_over_0.02_eV": "none"}, "pairing_constant": {"about": "The number of pairs over the product of the lone guests' numbers, all three counted per host atom, in a dilute solution at equilibrium. It's summed over the listed forms that bind, each by its number of orientations, and has no vibrational or magnetic entropy, so it's good only to an order of magnitude at best. It's less sure where a lone guest rattles on its site, as F does in Cu, whose 24 orientations could as well count as one. The guests may not move fast enough to reach it.", "log10_at_100_°C": {"r²SCAN": 2.7, "PBEsol": 2.6, "RPBE": 2.6}, "log10_at_400_°C": {"r²SCAN": 2.0, "PBEsol": 1.9, "RPBE": 1.9}}, "atoms_near_r²SCAN's_lowest_pair_Å": "W 0.00 0.00 0.00; C 0.00 -1.70 -1.17; Ru 0.00 -3.35 -2.24; Ru 1.46 -0.84 -2.24; Ru -1.46 -0.84 -2.24; Ru 1.45 -2.50 -0.02; Ru -1.45 -2.50 -0.02; Ru 0.00 1.49 2.11; Ru -1.37 2.26 -0.06; Ru 1.37 2.26 -0.06; Ru 1.37 -0.88 2.09; Ru -1.37 -0.88 2.09; Ru 0.00 1.49 -2.21; Ru 2.74 -0.08 -0.04; Ru -2.74 -0.08 -0.04; Ru 2.74 -3.25 -2.22; Ru -2.74 -3.25 -2.22; Ru 0.00 -4.83 -0.04", "doubts": ["Some of these results are doubtful; see the notes after them."], "notes_on_the_results": {"doubts": ["At 4.54 Å, the correction to the densest mesh is over half the size of r²SCAN's binding energy, and a denser one could change it again. The methods share that correction, so their agreement doesn't test it."]}, "run_times": ["a reference's energy against its size, by r²SCAN in VASP (2 atoms): 155 s on 32 vCPUs (AMD EPYC).", "a reference's energy against its size, by PBEsol in VASP (2 atoms): 89 s on 32 vCPUs (AMD EPYC).", "a reference's energy against its size, by RPBE in VASP (2 atoms): 108 s on 32 vCPUs (AMD EPYC).", "a relaxation by r²SCAN at the quick settings, in VASP, 11 runs (96 to 97 atoms): 1,445 to 8,037 s each on 32 vCPUs (AMD EPYC, Intel Xeon).", "the strained host, for its stiffness, by r²SCAN in VASP, 6 runs (2 atoms): 556 to 1,048 s each on 32 vCPUs (AMD EPYC).", "tests of the perfect cell for a distortion and a moment, by r²SCAN in VASP (96 atoms): 9,716 s on 32 vCPUs (AMD EPYC).", "a single point by r²SCAN at the final settings, and on a denser mesh with its density held, in VASP, 7 runs (96 to 97 atoms): 3,997 to 22,009 s each on 32 vCPUs (AMD EPYC, Intel Xeon).", "a search with the learned potential PET-MAD, 6 runs: 32 to 87 s each on 8 vCPUs (AMD EPYC, Intel Xeon).", "a single point by PBEsol at the final settings, in VASP, 6 runs (96 to 97 atoms): 807 to 3,392 s each on 32 vCPUs (AMD EPYC).", "a single point by RPBE at the final settings, in VASP, 6 runs (96 to 97 atoms): 623 to 3,724 s each on 32 vCPUs (AMD EPYC, Intel Xeon)."]}